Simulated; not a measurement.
{"formula": "SmZnPO", "space_group": "R-3m", "property": "electronic permittivity and Born charges", "method": {"name": "HSE06 perturbation theory, with the ions held, on the structure from r²SCAN", "program": "our DFT code", "known_error": "In our tests of HSE06 on 19 crystals without moments, the electronic permittivity was typically 2% from the measured one, and at worst 35% too low, but no tested crystal had 4f in the core."}, "notes": ["The indices and the reflectance, at normal incidence, hold well below the gap and above the vibrations, and the polarisability is by Clausius and Mossotti's relation. A single permittivity is a mean over directions, and the single index and the reflectance follow from the mean electronic permittivity. The principal indices are listed lowest first, and the birefringence is their spread.", "Tensors have x along a and y in the plane of a and b, and a Born tensor is that of the atom at its site's listed position, with a row for each direction of the field.", "The structure's stability wasn't tested in HSE06.", "The remaining notes are on the crystal's structure and ground state.", "Sm is calculated as trivalent, with its 4f electrons held in the core, so their moment and levels are left out. Its PAW file is pslibrary's, regenerated with an added f projector that was set by agreement with VASP.", "Sm's empty 4f level may really lie below the conduction band, and narrow the gap.", "The gap in r²SCAN is typically 20 to 30% too narrow, by our tests."], "caution": "Some of these results are doubtful; see the notes after them.", "structure": {"cell": {"a": 3.936, "c": 30.774}, "sites": [["Sm", "6c", 0, 0, 0.1192], ["Zn", "6c", 0, 0, 0.3038], ["P", "6c", 0, 0, 0.3863], ["O", "6c", 0, 0, 0.1947]], "relaxed_in": "r²SCAN", "starting_structure": "a calculated one from the Materials Project"}, "values": {"electronic_permittivity": 7.28, "refractive_index": 2.7, "principal_refractive_indices": [2.605, 2.744, 2.744], "birefringence": 0.139, "reflectance_below_the_gap": 0.211, "electronic_polarisability_Å3_per_formula_unit": 11.1, "electronic_permittivity_tensor": [[7.53, 0, 0], [0, 7.53, 0], [0, 0, 6.78]], "born_charges_e": [{"site": "Sm", "mean": 4.3, "tensor": [[3.82, 0, 0], [0, 3.82, 0], [0, 0, 5.24]]}, {"site": "Zn", "mean": 1.68, "tensor": [[1.88, 0, 0], [0, 1.88, 0], [0, 0, 1.27]]}, {"site": "P", "mean": -2.8, "tensor": [[-2.93, 0, 0], [0, -2.93, 0], [0, 0, -2.55]]}, {"site": "O", "mean": -3.18, "tensor": [[-2.78, 0, 0], [0, -2.78, 0], [0, 0, -3.96]]}]}, "ground_state": {"method": "r²SCAN", "program": "our DFT code", "energy_above_hull_meV_per_atom": 0, "magnetic_order_without_4f_moments": "none"}, "notes_on_the_results": {"notes": ["The field's k-mesh was a little too coarse. So HSE06's response is corrected by two thirds of the change that r²SCAN shows from that mesh to a converged one, since HSE06's electronic permittivity changed by about that share in our tests. Uncorrected, the mean electronic permittivity is 7.09.", "Where the gap without exact exchange is narrow or closed, as it is here, HSE06's electronic permittivity can be far off.", "The remaining notes are on the crystal's structure and ground state.", "Learned potentials relaxed some other structures of this formula and put them higher, and DFT didn't calculate them, so one may still be lower."]}, "run_times": {"this_property": ["Our DFT code, HSE06 single point (8 atoms, 49 k-points): 29 s on 16 vCPUs (AMD EPYC).", "Our DFT code, HSE06 DFPT permittivity and Born charges with their ground state (8 atoms, 49 k-points): 9.1 min on 16 vCPUs (AMD EPYC).", "Our DFT code, r²SCAN DFPT permittivity and Born charges with their ground state (8 atoms, 49 k-points): 78 s on 4 vCPUs (AMD EPYC).", "Our DFT code, r²SCAN DFPT permittivity and Born charges with their ground state (8 atoms, 121 k-points, 864-point k-mesh for the field's response in a reduced basis, 2,560-point k-mesh for the sum of the electric susceptibility): 5.8 min on 16 vCPUs (Intel Xeon).", "Together these used 4.2 vCPU-hours."]}}